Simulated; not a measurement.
{"formula": "Sr2EuTaO6", "space_group": "R-3", "property": "refractive index and optical absorption", "method": {"name": "r²SCAN by independent particles, moved to HSE06's gap, without excitons, local fields, phonons or spin–orbit coupling", "program": "dft", "known_error": "We have no test on magnets, and in our tests on 54 other crystals with direct gaps over 1.2 eV, it missed the refractive index measured below the gap by 3% on average."}, "notes": ["Spin–orbit coupling, which is left out, splits a partly filled f shell, and may change the gap and this spectrum markedly.", "The onsets share the error of HSE06's gap. We have no test on trivalent europium, whose empty 4f level may set the gap, and in our tests on three chalcogenides of divalent europium, whose gaps start from 4f levels, HSE06 was 1 to 1.5 eV narrower than the measured gap.", "Coordinates of k are in the reciprocal axes of the conventional cell.", "The remaining notes are on the crystal's structure and ground state.", "r²SCAN puts Eu's filled 4f levels too high, which narrows the gap of a compound of divalent Eu or closes it, and its volume can be 5% too small. It also binds trivalent Eu too weakly, by about 0.6 eV for each Eu atom beyond its usual error, in our test against measurement.", "Beside the open 4f shell of trivalent Ce, Eu or Yb, the gap in r²SCAN usually opens at the 4f levels, and was 4 to 8 times too narrow in our tests on five oxides.", "r²SCAN can choose the wrong magnetic order, or give one to a crystal that really has none."], "caution": "Some of these results are doubtful; see the notes after them.", "values": {"refractive_index_at_long_wavelengths": 1.9, "electronic_permittivity": 3.61, "refractive_index_at_589_nm": 1.93, "refractive_index_at_589_nm_by_polarisation": {"across c": 1.94, "along c": 1.92}, "birefringence_at_long_wavelengths": 0.02, "birefringence_at_589_nm": 0.02, "abbe_number": 37, "onset_of_direct_absorption_at_1_per_μm_eV": 3.85, "onset_above_band_gap_eV": 0.0, "onset_of_direct_absorption_at_10_per_μm_eV": 3.86, "direct_absorption_at_589_nm_per_μm": 0, "efficiency_of_an_ideal_solar_cell_0.5_μm_thick_by_direct_absorption_percent": 0.2}, "structure": {"cell": {"a": 5.955, "c": 14.172}, "sites": [["Sr", "6c", 0, 0, 0.2578], ["Eu", "3a", 0, 0, 0], ["Ta", "3b", 0, 0, 0.5], ["O", "18f", 0.0315, 0.4346, 0.2479]], "relaxed_in": "r²SCAN", "starting_structure": "a calculated one, made by putting other elements into a structure from the Materials Project or the Crystallography Open Database and relaxing it with the learned potential PET-OMat"}, "ground_state": {"method": "r²SCAN", "program": "dft", "energy_above_hull_meV_per_atom": 11, "magnetic_order": "ferromagnetic", "kind_of_order_is_decided_in_this_method": false}, "notes_on_the_results": {"notes": ["Every transition is moved up by 3.01 eV, which makes the least direct gap 3.85 eV, as in HSE06. That is also its band gap.", "The transition across r²SCAN's least direct gap, at the zone-boundary point k = (0.5, 0, 0.5), is forbidden or nearly so: its Kane energy 2|p|²/m is under 0.01 eV. No transition at that point up to 3.0 eV higher has a mean Kane energy of 1 eV. But absorption is strong just above that gap, so the transition across the least direct gap doesn't describe the edge.", "Up to 11 eV, the mean ε₂, smoothed by 0.1 eV, has peaks of 1.2 at 3.9 eV, 0.57 at 4.5 eV, 0.75 at 5.7 eV and 5.8 at 9.1 eV.", "The shift exceeds the gap that it corrects, so the strength of the absorption near the edge is uncertain. Where that absorption is strong, the index is uncertain too, even at long wavelengths. In a magnet one shift for all transitions is crude, and those within an ion's own shell, which colour many such crystals, are missing. r²SCAN misplaces the f levels of Eu, so the transitions from or to them are unreliable.", "The remaining notes are on the crystal's structure and ground state.", "The crystal lies 11 meV per atom above another structure of this formula, one built by analogy with a form of Sr₂NdTaO₆, in space group P2_1/c.", "Its Eu has a moment of about 6 μB, which marks it as trivalent, or nearly so. The real trivalent ion has no moment in its ground state, since its orbital moment, which is left out here, cancels its spin. r²SCAN also puts its one empty majority-spin 4f level at or just above the Fermi level, which closes any real gap or makes it far too narrow.", "The magnetic order is undecided, since the lowest states are too close to rank with confidence."]}, "run_times": {"this_property": ["HSE06 single point with band energies (10 atoms, 4×4×4 k-mesh, bands at 2 k-points, spin-polarised): 24 s on 16 vCPUs (AMD EPYC).", "r²SCAN single point with independent-particle optics (10 atoms, 324 k-points, 105 bands, k·p interpolation between the k-points, spin-polarised): 20 s on 16 vCPUs (AMD EPYC).", "r²SCAN single point with independent-particle optics (10 atoms, 324 k-points, 1 k-point for the optics, 41 empty bands, spin-polarised): 22 s on 16 vCPUs (AMD EPYC).", "Together these used 18 vCPU-minutes."]}}